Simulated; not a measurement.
{"material": "amorphous Si₅₉H₃₆O₅ at 1.807 g/cm³", "family": "covalent amorphous films", "design": {"base": "Si", "second": "O", "second_percent": 5, "third": "H", "third_percent": 36, "fourth": null, "fourth_percent": 0, "packing": 84}, "nominal_atomic_percent": {"H": 36.0, "O": 5.0, "Si": 59.0}, "method": "One cell of this glass, which learned potentials quenched from the melt and DFT then relaxed. One cell's values scatter about the glass's. Springs hindered gas molecules from forming while it was hot, and O from bonding to C or H. The density is an input. So fast a quench leaves far more dangling bonds than a real film has, and the composition may really crystallise or unmix. VASP then calculated the cells in r²SCAN+rVV10 at one k-point, without spin. A cell counts as relaxed if no force is over 0.15 eV/Å. A learned potential proposes how the ions follow a strain or a field, and directions in which it slides are pinned. That can leave one cell's modulus a fifth too high. The moduli are Voigt's averages, an upper bound. Neighbours are counted within 0.4 Å of the sum of their covalent radii but not across four-membered rings, and their means are over the atoms other than hydrogen. The mean bond length averages each kind of bond's median, and leaves out bonds to hydrogen. The formation energy is from the elements' crystals and molecules, whose runs had their own cutoff and k-meshes, with no correction. The electrons' responses are plain r²SCAN's. The spectrum is of independent electrons on a finer mesh, with the empty bands raised by HSE06's shift. The index is at 633 nm, from ε∞ in a finite field, with that spectrum's dispersion. A defect's absorption can pull a cell's index below √ε∞.", "check_against_measurements": {"summary": "Against measurements on deposited films, at their measured densities, this method's mean error, and its root-mean-square error in a change, were: Young's modulus 15% high and 31% (9 cases, and 4 with no value); index 31% high and 76% (10 cases, and 7 with no value); dielectric constant κ 4% low and 23% (13 cases, and 1 with no value). Over amorphous materials of all sorts, they were 1% high and 2% for 50 bond lengths, and 1% high and 13% for 53 coordination numbers. The index did no better than predicting no change. No formation energy or thermal conductivity was compared.", "properties": {"Young's modulus": {"bar": "missed, with an error in a change of 31%, against a bar of 22% and 143% for predicting no change", "least_change_taken_as_resolved": "37%"}, "dielectric constant κ": {"bar": "missed, with an error in a change of 23%, against a bar of 15% and 40% for predicting no change", "least_change_taken_as_resolved": "27%"}, "mean bond length": {"bar": "missed, with an error in a change of 2.7% among films, against a bar of 2% and 22% for predicting no change", "least_change_taken_as_resolved": "4%"}, "mean coordination number": {"bar": "missed, with an error in a change of 13% (15% among films), against a bar of 10% and 69% for predicting no change", "least_change_taken_as_resolved": "17%"}}, "failed": {"refractive index": "an error in a change of 76%, against a bar of 3.5% and 18% for predicting no change"}}, "caution": "Some of these results are doubtful; see the notes after them.", "atoms_in_the_cell": {"H": 48, "O": 7, "Si": 79}, "density_g_per_cm3": 1.807, "youngs_modulus_gpa": 49.109, "mean_coordination": 3.837, "mean_bond_length_angstrom": 2.277, "formation_energy_ev_per_atom": -0.052, "pressure_gpa": 0.571, "static_dielectric_constant": 8.642, "refractive_index": 2.938, "bulk_modulus_gpa": 30.271, "shear_modulus_gpa": 19.969, "electronic_dielectric_constant": 7.162, "hse06_gap_between_levels_at_gamma_ev": 1.14, "failures": [], "structure_from_the_learned_potential": {"cubic_cell_side_angstrom": 12.979, "positions_angstrom": {"H": [[1.26, 5.508, 9.291], [9.985, 4.267, 5.545], [0.617, 8.385, 5.17], [7.941, 3.597, 3.318], [0.33, 11.325, 1.776], [12.641, 1.776, 3.138], [2.104, 9.85, 2.519], [3.843, 1.527, 2.943], [3.134, 3.961, 8.021], [1.729, 10.585, 5.696], [3.558, 5.409, 2.011], [3.546, 5.872, 5.018], [0.89, 7.732, 12.903], [12.896, 0.433, 0.777], [2.955, 11.121, 0.746], [6.187, 7.121, 3.474], [5.092, 9.783, 11.27], [2.051, 0.827, 5.138], [3.859, 11.06, 4.781], [10.379, 8.004, 10.496], [12.793, 9.128, 2.613], [11.054, 10.217, 1.09], [6.926, 7.475, 1.282], [5.134, 9.677, 0.532], [4.06, 2.835, 5.755], [11.194, 9.065, 4.895], [6.973, 0.486, 3.245], [2.881, 1.33, 0.653], [4.414, 3.589, 3.252], [12.966, 4.983, 0.446], [9.97, 0.977, 3.289], [8.351, 0.957, 7.53], [8.882, 1.851, 5.218], [1.853, 2.861, 6.309], [10.039, 8.074, 1.117], [7.087, 0.887, 5.373], [7.575, 3.98, 6.335], [3.108, 7.386, 1.042], [4.677, 5.403, 7.021], [7.971, 7.318, 5.032], [5.559, 8.352, 5.428], [9.699, 6.151, 0.647], [2.565, 12.651, 2.239], [9.456, 2.1, 12.601], [9.432, 9.521, 3.092], [5.435, 2.661, 7.702], [1.024, 10.121, 12.717], [4.164, 8.412, 3.485]], "O": [[11.654, 5.944, 4.695], [11.342, 2.362, 1.128], [12.26, 4.303, 2.681], [1.02, 2.821, 1.358], [12.525, 3.452, 5.067], [10.473, 12.843, 0.839], [1.202, 5.363, 4.258]], "Si": [[0.712, 0.324, 5.586], [0.697, 0.507, 7.938], [0.03, 3.947, 8.488], [11.438, 5.567, 8.062], [0.053, 12.532, 9.978], [3.791, 9.088, 11.485], [3.236, 5.584, 11.198], [11.922, 2.034, 7.813], [5.692, 5.816, 8.025], [6.172, 4.292, 0.671], [2.468, 9.602, 7.471], [2.418, 3.366, 11.454], [11.315, 8.869, 11.28], [4.939, 11.891, 4.167], [6.219, 6.633, 0.279], [0.139, 7.393, 11.664], [7.304, 0.817, 1.831], [7.807, 10.767, 10.602], [11.361, 9.297, 7.923], [5.529, 1.121, 11.392], [9.683, 11.677, 5.36], [5.489, 12.961, 0.606], [1.553, 6.888, 9.881], [8.251, 10.583, 12.869], [6.163, 10.674, 0.933], [5.329, 5.223, 10.247], [9.016, 8.67, 7.83], [11.865, 1.448, 10.949], [7.05, 6.682, 11.091], [12.778, 7.488, 8.17], [7.475, 8.569, 9.714], [11.509, 10.24, 5.764], [8.436, 4.835, 11.037], [3.35, 1.382, 10.529], [9.758, 3.13, 0.657], [0.189, 3.442, 10.796], [7.791, 5.067, 7.335], [2.221, 12.266, 10.822], [0.715, 10.295, 2.764], [4.132, 4.049, 1.868], [8.725, 6.938, 6.262], [6.318, 11.792, 7.601], [12.346, 5.222, 12.099], [12.67, 4.797, 4.19], [2.54, 2.774, 0.702], [2.17, 5.796, 5.567], [1.27, 7.82, 6.384], [0.525, 11.096, 4.935], [9.493, 11.597, 9.231], [4.737, 10.096, 7.633], [5.841, 0.24, 5.848], [6.505, 10.418, 3.24], [6.649, 12.696, 9.831], [9.469, 4.532, 8.986], [8.822, 10.864, 3.333], [11.574, 10.696, 9.77], [5.491, 8.105, 8.567], [7.801, 3.102, 1.92], [11.997, 1.949, 5.533], [10.011, 0.995, 4.783], [1.933, 4.076, 7.151], [3.961, 0.147, 2.425], [8.604, 0.739, 8.988], [12.627, 2.832, 2.134], [9.007, 12.24, 1.353], [6.429, 3.444, 11.435], [3.259, 8.385, 9.337], [8.467, 10.886, 7.224], [10.556, 5.604, 5.901], [3.082, 11.514, 8.725], [4.542, 1.889, 6.791], [3.966, 7.146, 12.824], [3.012, 0.882, 8.255], [10.1, 5.125, 12.63], [5.576, 8.383, 3.946], [10.194, 9.302, 0.303], [10.233, 2.278, 9.408], [11.584, 0.847, 0.231], [2.387, 10.644, 12.452]]}}, "structure_relaxed_by_dft": {"cubic_cell_side_angstrom": 12.979, "positions_angstrom": {"H": [[1.372, 5.594, 9.102], [9.943, 4.262, 5.527], [0.542, 8.392, 5.155], [8.014, 3.589, 3.306], [0.303, 11.338, 1.761], [12.567, 1.715, 3.127], [2.102, 9.903, 2.54], [3.921, 1.541, 2.956], [3.1, 3.993, 8.068], [1.671, 10.592, 5.656], [3.52, 5.378, 1.96], [3.501, 5.953, 5.078], [0.869, 7.712, 12.948], [12.916, 0.425, 0.729], [2.975, 11.135, 0.778], [6.164, 7.127, 3.451], [5.117, 9.819, 11.306], [2.038, 0.846, 5.062], [3.879, 11.063, 4.796], [10.408, 7.965, 10.465], [12.8, 9.113, 2.583], [11.084, 10.219, 1.028], [7.032, 7.425, 1.298], [5.145, 9.655, 0.568], [4.07, 2.892, 5.817], [11.121, 9.092, 4.865], [7.046, 0.468, 3.279], [2.88, 1.284, 0.657], [4.419, 3.585, 3.235], [0.064, 4.975, 0.423], [9.88, 1.047, 3.285], [8.314, 0.987, 7.501], [8.866, 1.911, 5.258], [1.893, 2.873, 6.286], [10.027, 8.085, 1.095], [7.106, 0.898, 5.36], [7.578, 3.933, 6.409], [3.159, 7.392, 1.081], [4.721, 5.378, 7.02], [7.901, 7.254, 5.073], [5.5, 8.338, 5.427], [9.706, 6.139, 0.698], [2.596, 12.67, 2.246], [9.463, 2.121, 12.545], [9.458, 9.547, 3.085], [5.477, 2.634, 7.753], [1.053, 10.081, 12.74], [4.157, 8.468, 3.426]], "O": [[11.637, 5.912, 4.695], [11.34, 2.355, 1.084], [12.261, 4.277, 2.678], [1.034, 2.771, 1.406], [12.531, 3.433, 5.06], [10.489, 12.848, 0.814], [1.196, 5.35, 4.281]], "Si": [[0.72, 0.337, 5.567], [0.708, 0.515, 7.925], [12.976, 3.924, 8.448], [11.43, 5.59, 8.063], [0.072, 12.507, 9.955], [3.828, 9.085, 11.5], [3.267, 5.566, 11.243], [11.891, 1.996, 7.803], [5.697, 5.809, 8.056], [6.176, 4.28, 0.671], [2.411, 9.582, 7.525], [2.411, 3.362, 11.459], [11.342, 8.85, 11.236], [4.959, 11.899, 4.183], [6.265, 6.635, 0.296], [0.2, 7.408, 11.646], [7.345, 0.812, 1.857], [7.802, 10.769, 10.59], [11.307, 9.297, 7.877], [5.528, 1.108, 11.404], [9.641, 11.722, 5.354], [5.526, 12.955, 0.626], [1.654, 6.825, 9.931], [8.254, 10.577, 12.854], [6.178, 10.653, 0.947], [5.354, 5.202, 10.273], [8.967, 8.697, 7.801], [11.867, 1.449, 10.9], [7.075, 6.672, 11.093], [12.718, 7.53, 8.254], [7.461, 8.573, 9.706], [11.446, 10.26, 5.742], [8.474, 4.828, 11.062], [3.34, 1.376, 10.557], [9.763, 3.135, 0.619], [0.19, 3.454, 10.764], [7.8, 5.043, 7.385], [2.22, 12.26, 10.861], [0.69, 10.307, 2.755], [4.123, 4.023, 1.842], [8.708, 6.918, 6.277], [6.267, 11.802, 7.6], [12.382, 5.241, 12.093], [12.669, 4.785, 4.184], [2.523, 2.725, 0.693], [2.114, 5.842, 5.603], [1.142, 7.841, 6.411], [0.466, 11.117, 4.928], [9.491, 11.605, 9.227], [4.692, 10.094, 7.623], [5.855, 0.272, 5.852], [6.524, 10.417, 3.253], [6.625, 12.683, 9.821], [9.505, 4.547, 9.013], [8.833, 10.884, 3.313], [11.576, 10.686, 9.727], [5.466, 8.114, 8.578], [7.817, 3.097, 1.913], [11.982, 1.945, 5.527], [9.968, 1.039, 4.78], [1.921, 4.072, 7.159], [3.998, 0.154, 2.44], [8.564, 0.739, 8.958], [12.615, 2.795, 2.141], [9.024, 12.242, 1.321], [6.466, 3.431, 11.441], [3.249, 8.383, 9.374], [8.435, 10.921, 7.224], [10.542, 5.584, 5.903], [3.061, 11.485, 8.761], [4.555, 1.91, 6.82], [4.01, 7.138, 12.864], [3.026, 0.872, 8.273], [10.139, 5.154, 12.653], [5.554, 8.389, 3.939], [10.204, 9.297, 0.26], [10.206, 2.271, 9.383], [11.603, 0.841, 0.178], [2.409, 10.636, 12.488]]}}, "notes_on_the_results": {"known_limit": "A later test found that the cells of amorphous Si₅₉H₃₆O₅ at 1.807 g/cm³ (a packing of 84) have partly unmixed. On average, Si is 80% of the atoms in a cell's richer half and 40% in the other, where a random mix would give about 66% and 52%. The means over the cells may therefore depend on their size, and needn't be a uniform film's. "}, "run_times": ["melt and quenches on learned NEPs in LAMMPS, and an anneal on PET-MAD-S 1.6, 6 runs (132 to 134 atoms): 3,430 to 7,039 s each on 4 vCPUs (AMD EPYC, Intel Xeon).", "r²SCAN+rVV10 relaxation in VASP, 6 runs (132 to 134 atoms): 810 to 1,391 s each on 16 vCPUs (AMD EPYC, Intel Xeon).", "r²SCAN response to a field in VASP, 4 runs (132 to 134 atoms): 1,088 to 2,388 s each on 16 vCPUs (AMD EPYC, Intel Xeon).", "r²SCAN+rVV10 force constants in VASP, 4 runs (132 to 134 atoms): 1,002 to 1,865 s each on 16 vCPUs (AMD EPYC, Intel Xeon).", "r²SCAN+rVV10 elastic constants in VASP, 6 runs (132 to 134 atoms): 1,760 to 3,104 s each on 16 vCPUs (AMD EPYC, Intel Xeon).", "HSE06 levels in VASP, 4 runs (132 to 134 atoms): 326 to 645 s each on 16 vCPUs (AMD EPYC, Intel Xeon).", "r²SCAN optical spectrum in VASP, 4 runs (132 to 134 atoms): 923 to 1,863 s each on 16 vCPUs (AMD EPYC).", "r²SCAN response to a field in VASP (again, by damped steps, as the Born charges had missed their sum rule) (132 atoms): 5,858 s on 16 vCPUs (AMD EPYC)."]}